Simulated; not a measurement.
{"formula": "Dy6TeO12", "space_group": "R-3", "property": "band gap", "method": {"name": "HSE06, without phonons or spin–orbit coupling, but for the values that name the coupling", "program": "our DFT code", "known_error": "In our tests on crystals other than halides to which it gave 4 to 6 eV, HSE06 missed 14 measured band gaps by 0.4 eV on average, nearly always too narrow, and 28 edges of absorption by as much, either way."}, "notes": ["HSE06's band edges were sought on its k-mesh, at points where the ground state's bands lie at or near their edges, and where its own levels pointed to a narrower gap. So a place that symmetry doesn't fix is usually taken from those bands, and is only rough.", "Real 4f levels can lie within the gap, and absorb light below it.", "Coordinates of k are in the reciprocal axes of the conventional cell.", "The remaining notes are on the crystal's structure and ground state.", "Dy is calculated as trivalent, with its 4f electrons held in the core, so their moment and levels are left out. Its PAW file is pslibrary's, regenerated with an added f projector that was set by agreement with VASP.", "The ground state's values with spin–orbit coupling are our DFT code's without it, plus the changes that VASP finds in r²SCAN, since our DFT code can't add it with our PAW files that hold 4f electrons in the core."], "caution": "Some of these results are doubtful; see the notes after them.", "structure": {"cell": {"a": 9.774, "c": 9.316}, "sites": [["Dy", "18f", 0.0418, 0.2537, 0.6435], ["Te", "3a", 0, 0, 0], ["O", "18f", 0.0328, 0.2239, 0.4012], ["O", "18f", 0.0408, 0.1854, 0.8888]], "relaxed_in": "r²SCAN", "starting_structure": "a calculated one from the Open Quantum Materials Database"}, "values": {"band_gap_eV": 4.59, "gap_type": "indirect", "valence_top_at": "near k = (0.54, −0.4, 0.17)", "conduction_bottom_at": "Γ", "least_direct_gap_eV": 4.76, "least_direct_gap_at": "Γ", "band_gap_with_spin_orbit_eV": 4.59, "least_direct_gap_with_spin_orbit_eV": 4.75}, "ground_state": {"method": "r²SCAN", "program": "our DFT code", "energy_above_hull_meV_per_atom": 0, "band_gap_eV": 3.53, "band_gap_with_spin_orbit_eV": 3.53, "magnetic_order_without_4f_moments": "none"}, "notes_on_the_results": {"notes": ["Spin–orbit coupling doesn't change the gap in VASP's r²SCAN on this structure, and so is taken not to change HSE06's. That is only an estimate. The least direct gap with it is estimated in the same way. The coupling can't be added in our DFT code, since our PAW files with 4f electrons in the core are only scalar-relativistic."]}, "run_times": {"this_property": ["Our DFT code, HSE06 single point with band energies (19 atoms, 3×3×3 k-mesh, bands at 4 k-points): 55 s on 16 vCPUs (AMD EPYC)."]}}